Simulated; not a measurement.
{"material": "amorphous SiO₂/largely crystalline HfO₂ with an oxide layer of 50% Dy and 50% Ta", "family": "dipole layers between amorphous silica and largely crystalline hafnia", "design": {"dopant": "Ta", "codopant": "Dy", "share": 50}, "added_cations_1e14_per_cm2": {"Dy": 3.63, "Ta": 3.63}, "method": "Learned potentials made this structure. NEP89 quenched the two films, and PET-MAD relaxed them, and then, with every mass set to 25 u, melted the middle of the stack at 5000 K, held it at 3200 K for 4.5 ps, cooled it to 1400 K in 9 ps and then to 100 K, and relaxed it. r²SCAN in our DFT code at 500 eV (PAW, Γ point, dipole correction) then relaxed it for up to 12 steps, towards 0.12 eV/Å. Atoms tagged 0 stayed where the potentials put them, and those tagged 2 moved as one body. The undoped stacks' and crystalline oxides' values were calculated beforehand in our DFT code, with the same PAW files. A threshold shift is the vacuum step of a blank, which is the same stack with a layer of HfO₂, less this stack's. The learned potential is poor for open 4f shells, so it melted Y in place of Dy, and only the DFT relaxation tells the two apart. There Dy is trivalent, with its 4f electrons held in the core, so their levels are left out of the gap.", "check_against_measurements": "This method missed its check: for six elements, differences between mean shifts were 0.32 V off, where 0.25 was allowed and predicting no change gives 0.44. That supports a large change's direction, and not its size. The other quantities are unchecked. Measured with Dy alone, in other stacks: about −0.25 V from a 1 nm cap, of which an unknown share reached the interface (Van Elshocht et al., Journal of Vacuum Science and Technology B 27, 209, 2009).", "limits": "There is no silicon channel, gate metal or fixed charge, and the layer was put at the interface by hand. The potentials have no explicit long-range electrostatics. PET-MAD's energies favour large dipoles more than r²SCAN's do, so it probably exaggerates differences between layers. The slab's free faces can set its gap. The melt's height is fixed by an assumed volume for each oxide, which the added thickness mostly repeats.", "note": "This is one small glass. Its step scatters from glass to glass by 0.6 to 1.2 V, depending on the layer, so only the mean of many is a prediction. A state's shares are as our DFT code divides it among the atoms, and another division would give other shares.", "caution": "Some of these results are doubtful; see the notes after them.", "zero_of_the_shifts": "The blank only adds HfO₂ to HfO₂, which should shift nothing, yet its vacuum step lies 0.26 ± 0.05 V from that of the stack with no layer, for an unknown cause. So the zero of these shifts is unsure by about that much, and those from the blank were mostly more negative than the measured ones. This layer's mean shift is negative from the blank and positive from the stack with no layer, so the calculation doesn't show which way it moves a threshold.", "threshold_shift_of_all_cells_V": {"mean": -0.116, "standard_error": 0.074, "cells": 128, "mean_from_the_stack_with_no_layer": 0.149}, "r2SCAN": {"vacuum_step_hafnia_less_silica_eV": -0.718, "slab_gap_eV": 3.52, "highest_filled_state_shares": {"Si": 0.0, "O": 0.94, "Hf": 0.05, "Dy": 0.0, "Ta": 0.0}, "lowest_empty_state_shares": {"Si": 0.02, "O": 0.39, "Hf": 0.06, "Dy": 0.01, "Ta": 0.52}, "threshold_shift_V": -1.304, "largest_force_left_eV_per_angstrom": 0.108, "dopants": {"Dy": {"effective_coordination_number": 4.86, "oxygen_bond_angstrom": 2.251, "share_of_its_oxygens_on_Si": 0.5, "share_of_its_oxygens_on_Hf": 0.4}, "Ta": {"effective_coordination_number": 4.62, "oxygen_bond_angstrom": 1.912, "share_of_its_oxygens_on_Si": 0.33, "share_of_its_oxygens_on_Hf": 0.5}}, "Si_O_Si_bridges": 41, "oxygens_on_one_Si": 14, "O_O_bonds": 0}, "structure_from_the_learned_potentials": {"cell_angstrom": [10.5, 10.5, 30.0], "elements": "Si O Si O Si O Si Si O O O Si O Si O O O Si O O O O Si O Si O O O O Si O O O O O O Si Si Si Si Si O O O O O Si O O O O O O O O O Si O O O Si Si O O O Si O Si O O Si Si O O Hf Hf O O Hf O Hf O O O O Hf Hf O Hf O Hf O O Hf O O O O O Hf O Hf O O O O Hf O O O O Hf O O Hf O O Hf Hf O O Hf O Hf Hf O Hf O O O Hf O O O Hf O O O O O O Hf Hf O O Dy O O Dy O O O O Ta O O O O O Dy O Ta O Ta O Ta Dy O", "tags": "010100001111110111111101100110010010111010000111100000100001010011010010121221122121122112221112211121211111221211112211122212121221221222121222111111111111111111111111", "positions_angstrom": [[3.743, 9.258, 7.489], [5.166, 4.345, 10.872], [0.996, 9.025, 6.647], [3.662, 2.259, 11.258], [5.669, 6.847, 7.655], [3.729, 0.395, 7.702], [1.188, 6.043, 6.328], [9.689, 3.949, 6.096], [9.853, 9.378, 12.691], [0.293, 4.229, 13.758], [5.74, 5.182, 13.44], [8.72, 1.082, 9.51], [1.952, 6.805, 9.985], [1.841, 5.27, 10.454], [6.398, 7.084, 9.08], [9.2, 9.921, 15.057], [2.027, 2.865, 15.758], [5.694, 5.548, 11.807], [0.338, 4.706, 10.139], [9.051, 10.203, 10.231], [4.638, 6.776, 12.121], [2.206, 0.141, 15.145], [3.985, 4.706, 6.449], [2.781, 3.543, 18.644], [2.175, 1.371, 16.373], [5.349, 4.508, 5.523], [6.988, 3.467, 7.357], [8.56, 2.108, 10.753], [0.715, 1.256, 17.15], [10.188, 5.199, 8.762], [9.614, 4.097, 7.724], [0.814, 8.873, 10.705], [8.946, 6.193, 9.046], [3.477, 3.138, 6.688], [2.095, 5.203, 12.033], [4.702, 2.614, 8.769], [4.621, 1.504, 12.328], [9.294, 0.151, 13.601], [4.123, 3.341, 10.118], [4.295, 1.884, 7.385], [7.512, 1.841, 11.965], [2.595, 9.152, 6.34], [4.532, 5.652, 7.7], [8.241, 4.316, 5.391], [0.747, 9.041, 8.258], [2.862, 4.262, 9.703], [1.246, 5.413, 13.412], [8.648, 7.881, 10.831], [2.651, 5.505, 14.434], [8.18, 1.117, 6.353], [0.695, 7.567, 5.981], [9.844, 1.242, 8.362], [0.072, 10.287, 6.159], [0.232, 5.026, 5.51], [3.072, 8.46, 13.924], [2.716, 5.594, 5.924], [6.854, 4.629, 6.206], [5.634, 1.477, 6.572], [7.288, 1.22, 8.764], [6.016, 1.341, 11.506], [9.772, 1.103, 6.711], [9.744, 9.044, 11.088], [5.046, 8.304, 7.152], [3.22, 8.6, 8.882], [7.136, 5.94, 11.226], [7.769, 6.798, 9.996], [6.85, 6.189, 6.715], [1.69, 8.314, 9.443], [0.929, 5.877, 7.939], [10.278, 2.436, 5.912], [3.544, 10.01, 14.376], [7.044, 1.832, 7.268], [6.288, 8.455, 17.312], [3.074, 3.049, 22.596], [6.949, 2.808, 17.233], [1.826, 6.541, 24.183], [5.929, 4.796, 24.606], [9.783, 8.076, 21.028], [3.733, 10.106, 20.323], [0.679, 4.792, 24.609], [1.826, 3.043, 24.182], [4.234, 1.55, 20.963], [8.324, 3.043, 22.597], [8.501, 3.062, 18.411], [7.071, 8.431, 20.74], [9.738, 8.291, 23.078], [7.076, 3.044, 24.183], [4.939, 6.811, 15.476], [2.181, 3.23, 20.409], [0.682, 8.292, 24.603], [4.488, 8.295, 23.078], [5.603, 10.045, 22.793], [4.341, 4.622, 20.984], [5.609, 3.088, 20.402], [5.568, 3.943, 16.001], [0.681, 1.294, 24.606], [8.323, 6.546, 22.596], [7.093, 1.759, 20.609], [1.979, 7.685, 19.995], [5.648, 6.593, 17.464], [3.122, 4.797, 24.555], [7.492, 6.541, 20.618], [0.352, 6.54, 22.793], [7.134, 4.44, 20.616], [4.286, 8.261, 21.001], [0.674, 6.357, 18.261], [7.651, 10.296, 20.519], [8.776, 10.291, 18.855], [0.354, 3.044, 22.792], [3.072, 10.043, 22.595], [7.889, 0.606, 12.962], [9.739, 4.792, 23.08], [0.59, 9.308, 18.063], [5.732, 6.447, 19.472], [0.218, 0.718, 19.104], [3.481, 9.18, 18.355], [8.373, 1.297, 24.554], [1.825, 10.042, 24.18], [0.26, 6.526, 20.33], [9.42, 7.552, 16.303], [9.491, 1.098, 20.909], [9.739, 1.294, 23.079], [5.93, 1.294, 24.608], [7.074, 6.544, 24.182], [8.807, 3.081, 20.391], [3.123, 8.294, 24.553], [3.67, 6.442, 20.272], [3.122, 1.295, 24.548], [1.91, 7.544, 16.233], [8.37, 4.795, 24.551], [4.488, 4.795, 23.079], [9.671, 4.887, 21.006], [8.374, 8.294, 24.555], [8.322, 10.045, 22.597], [5.034, 10.29, 17.38], [5.602, 3.044, 22.794], [3.073, 6.544, 22.596], [5.931, 8.296, 24.605], [5.554, 10.376, 19.399], [0.35, 10.043, 22.793], [8.854, 6.507, 19.13], [4.49, 1.294, 23.077], [7.076, 10.044, 24.184], [5.602, 6.546, 22.791], [3.561, 6.357, 18.125], [8.233, 9.48, 16.944], [7.422, 5.617, 17.086], [1.863, 5.184, 20.616], [10.239, 2.842, 15.18], [0.364, 2.754, 19.727], [0.589, 6.86, 13.509], [5.518, 3.129, 18.503], [3.537, 1.109, 17.184], [3.965, 6.77, 13.961], [10.35, 4.653, 16.57], [3.874, 0.205, 12.938], [7.868, 2.989, 15.335], [4.755, 9.872, 15.384], [6.775, 0.81, 16.969], [2.156, 4.754, 17.033], [4.983, 2.351, 13.695], [9.294, 6.006, 17.3], [1.948, 0.525, 19.976], [6.288, 3.546, 14.327], [7.423, 3.228, 12.754], [1.929, 8.062, 18.026], [0.553, 8.471, 14.798], [10.329, 1.33, 13.689]]}, "structure_after_r2SCAN": {"cell_angstrom": [10.5, 10.5, 30.0], "elements": "Si O Si O Si O Si Si O O O Si O Si O O O Si O O O O Si O Si O O O O Si O O O O O O Si Si Si Si Si O O O O O Si O O O O O O O O O Si O O O Si Si O O O Si O Si O O Si Si O O Hf Hf O O Hf O Hf O O O O Hf Hf O Hf O Hf O O Hf O O O O O Hf O Hf O O O O Hf O O O O Hf O O Hf O O Hf Hf O O Hf O Hf Hf O Hf O O O Hf O O O Hf O O O O O O Hf Hf O O Dy O O Dy O O O O Ta O O O O O Dy O Ta O Ta O Ta Dy O", "tags": "010100001111110111111101100110010010111010000111100000100001010011010010121221122121122112221112211121211111221211112211122212121221221222121222111111111111111111111111", "positions_angstrom": [[3.743, 9.258, 7.489], [5.264, 4.441, 10.718], [0.996, 9.025, 6.647], [3.818, 2.375, 11.326], [5.669, 6.847, 7.655], [3.729, 0.395, 7.702], [1.188, 6.043, 6.328], [9.689, 3.949, 6.096], [9.848, 9.367, 12.676], [0.412, 4.219, 13.766], [5.7, 5.198, 13.349], [8.725, 1.171, 9.52], [1.917, 6.819, 9.999], [1.856, 5.268, 10.444], [6.398, 7.084, 9.08], [9.454, 10.039, 15.044], [2.342, 2.757, 15.632], [5.736, 5.606, 11.728], [0.352, 4.703, 10.131], [9.068, 10.359, 10.342], [4.684, 6.826, 12.0], [2.482, 0.062, 15.063], [3.985, 4.706, 6.449], [3.149, 3.358, 18.489], [2.508, 1.276, 16.283], [5.349, 4.508, 5.523], [6.988, 3.467, 7.357], [8.62, 2.302, 10.674], [1.051, 1.17, 17.052], [10.188, 5.199, 8.762], [9.614, 4.097, 7.724], [0.831, 8.944, 10.692], [8.946, 6.193, 9.046], [3.477, 3.138, 6.688], [2.174, 5.179, 12.006], [4.702, 2.614, 8.769], [4.804, 1.601, 12.358], [9.519, 0.225, 13.565], [4.176, 3.399, 10.103], [4.295, 1.884, 7.385], [7.674, 2.053, 11.972], [2.595, 9.152, 6.34], [4.532, 5.652, 7.7], [8.241, 4.316, 5.391], [0.747, 9.041, 8.258], [2.878, 4.268, 9.68], [1.381, 5.397, 13.419], [8.661, 7.989, 10.709], [2.797, 5.432, 14.405], [8.18, 1.117, 6.353], [0.695, 7.567, 5.981], [9.844, 1.242, 8.362], [0.072, 10.287, 6.159], [0.232, 5.026, 5.51], [3.251, 8.474, 13.752], [2.716, 5.594, 5.924], [6.854, 4.629, 6.206], [5.634, 1.477, 6.572], [7.288, 1.22, 8.764], [6.201, 1.468, 11.546], [9.772, 1.103, 6.711], [9.758, 9.117, 11.068], [5.046, 8.304, 7.152], [3.22, 8.6, 8.882], [7.213, 6.016, 11.247], [7.788, 6.84, 9.977], [6.85, 6.189, 6.715], [1.692, 8.328, 9.452], [0.929, 5.877, 7.939], [10.278, 2.436, 5.912], [3.803, 9.957, 14.257], [7.044, 1.832, 7.268], [6.573, 8.277, 17.115], [3.477, 2.887, 22.44], [7.33, 2.646, 17.142], [2.228, 6.379, 24.027], [6.331, 4.634, 24.451], [10.23, 7.945, 20.878], [4.118, 9.953, 20.191], [1.082, 4.63, 24.453], [2.229, 2.882, 24.027], [4.64, 1.396, 20.81], [8.726, 2.881, 22.441], [8.896, 2.775, 18.252], [7.472, 8.25, 20.585], [10.14, 8.129, 22.923], [7.478, 2.882, 24.027], [5.124, 6.86, 15.325], [2.57, 3.022, 20.252], [1.084, 8.13, 24.447], [4.891, 8.134, 22.922], [6.005, 9.883, 22.637], [4.763, 4.472, 20.831], [5.997, 2.926, 20.252], [5.816, 4.306, 15.991], [1.084, 1.132, 24.45], [8.725, 6.385, 22.44], [7.479, 1.597, 20.471], [2.395, 7.527, 19.856], [5.978, 6.348, 17.232], [3.524, 4.635, 24.399], [7.864, 6.362, 20.444], [0.754, 6.378, 22.637], [7.541, 4.261, 20.425], [4.694, 8.099, 20.843], [1.089, 6.261, 18.107], [8.02, 10.13, 20.383], [9.139, 10.115, 18.728], [0.756, 2.882, 22.637], [3.475, 9.881, 22.439], [8.161, 0.893, 13.003], [10.141, 4.63, 22.924], [1.014, 9.215, 17.989], [6.127, 6.258, 19.254], [0.59, 0.569, 18.998], [3.849, 9.064, 18.242], [8.775, 1.135, 24.398], [2.227, 9.88, 24.024], [0.681, 6.373, 20.205], [9.808, 7.54, 16.189], [9.887, 0.937, 20.766], [10.141, 1.132, 22.923], [6.333, 1.132, 24.452], [7.477, 6.383, 24.026], [9.204, 2.922, 20.256], [3.526, 8.132, 24.397], [4.075, 6.282, 20.112], [3.525, 1.134, 24.392], [2.27, 7.559, 16.06], [8.772, 4.633, 24.395], [4.891, 4.633, 22.924], [10.062, 4.732, 20.852], [8.776, 8.132, 24.399], [8.725, 9.883, 22.442], [5.365, 10.116, 17.226], [6.005, 2.882, 22.638], [3.476, 6.382, 22.44], [6.334, 8.135, 24.45], [5.936, 10.214, 19.256], [0.752, 9.881, 22.637], [9.275, 6.372, 19.002], [4.893, 1.132, 22.921], [7.479, 9.882, 24.028], [6.004, 6.384, 22.636], [3.915, 6.223, 17.953], [8.503, 9.335, 16.848], [7.875, 5.534, 16.944], [2.276, 5.007, 20.448], [10.552, 2.726, 15.16], [0.732, 2.62, 19.589], [0.772, 6.868, 13.504], [5.883, 3.014, 18.345], [3.885, 0.981, 17.053], [4.081, 6.736, 13.882], [10.717, 4.53, 16.518], [4.103, 0.248, 12.866], [8.028, 2.98, 15.228], [5.051, 9.79, 15.214], [7.094, 0.677, 16.854], [2.519, 4.626, 16.925], [5.162, 2.4, 13.771], [9.707, 5.958, 17.164], [2.348, 0.464, 19.861], [6.435, 3.654, 14.333], [7.503, 3.474, 12.698], [2.315, 7.939, 17.885], [0.843, 8.548, 14.732], [10.701, 1.264, 13.589]]}, "notes_on_the_results": {"known_limit": "Where our DFT code holds a lanthanide's 4f shell in the core, it uses pslibrary's PAW files with an added f projector. That projector was set by agreement with VASP, so a repeat in VASP isn't wholly independent. "}, "run_times": ["melt and quench of 2 cells with the learned potential PET-MAD, 64 runs (168 atoms): 2,017 to 6,355 s each on 4 vCPUs (AMD EPYC, Intel Xeon).", "r²SCAN relaxation in our DFT code, 128 runs (168 atoms): 111 to 1,017 s each on 16 vCPUs (AMD EPYC, Intel Xeon).", "HSE06 single point in our DFT code, 4 runs (168 atoms): 610 to 1,222 s each on 16 vCPUs (AMD EPYC, Intel Xeon)."]}